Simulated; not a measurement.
{"material": "amorphous Si₆₀Sr₄₀ oxide", "nominal_atomic_percent": {"O": 61.54, "Si": 23.08, "Sr": 15.38}, "how_its_cells_were_made": "The learned potential PET-MAD-S 1.6 cooled 6 melts of about 100 atoms (starting temperature 3800 to 4400 K) at 83 to 97 K/ps, with its pressure corrected to DFT's, to 45% of their starting temperature, and then to 300 K in a few ps. VASP, in r²SCAN+rVV10 without spin, then relaxed each glass's atoms and volume at 0 K. Springs kept the hot anions from pairing. So fast a quench leaves more disorder than a real glass has, and the composition may really crystallise or unmix.", "cell": "Number 4 of 6. One cell's values scatter about the glass's.", "atoms_in_the_cell": {"O": 61, "Si": 23, "Sr": 15}, "structure": {"method": "A learned potential's quench, last relaxed in r²SCAN+rVV10 by our DFT code.", "cubic_cell_side_angstrom": 11.222, "positions_angstrom": {"O": [[2.39, 5.75, 9.16], [7.76, 8.74, 4.28], [9.29, 4.79, 9.33], [0.72, 10.03, 2.54], [2.3, 2.93, 8.89], [3.16, 9.57, 3.65], [1.6, 10.61, 9.47], [3.45, 6.81, 6.32], [3.13, 10.17, 0.33], [11.16, 1.45, 6.05], [7.86, 11.17, 10.81], [7.57, 8.84, 0.77], [6.31, 4.02, 3.83], [2.02, 4.14, 2.24], [6.43, 6.88, 5.56], [2.66, 8.17, 10.06], [1.76, 10.6, 6.72], [4.18, 10.17, 9.12], [1.41, 0.37, 4.35], [10.22, 10.53, 8.98], [7.66, 6.07, 7.62], [0.19, 7.1, 9.58], [6.04, 7.16, 3.04], [2.72, 0.6, 2.23], [1.94, 6.27, 4.25], [3.85, 5.95, 1.79], [10.73, 4.84, 2.52], [3.3, 4.15, 11.22], [5.7, 7.23, 11.18], [0.15, 9.55, 11.2], [5.06, 0.48, 0.86], [10.56, 7.84, 1.86], [6.75, 2.54, 1.05], [0.67, 3.31, 4.4], [7.87, 11.03, 5.68], [2.54, 1.86, 6.31], [5.44, 1.56, 3.17], [5.28, 11.05, 6.44], [5.7, 7.92, 7.88], [2.97, 1.59, 10.98], [9.34, 2.58, 4.4], [9.56, 10.33, 1.66], [6.98, 1.04, 7.96], [8.05, 7.13, 9.96], [10.03, 9.51, 5.36], [6.65, 4.73, 9.64], [0.83, 3.37, 11.0], [0.16, 2.25, 2.07], [9.53, 2.99, 0.4], [6.45, 2.07, 5.54], [8.03, 8.63, 6.91], [10.19, 3.95, 6.44], [7.28, 0.04, 2.13], [8.42, 6.11, 4.11], [4.5, 3.49, 7.21], [1.62, 6.22, 0.4], [2.22, 4.53, 6.26], [0.67, 6.71, 6.52], [7.86, 6.05, 1.04], [11.15, 0.92, 10.95], [4.03, 3.21, 4.69]], "Si": [[2.9, 9.76, 9.97], [8.07, 10.4, 0.96], [10.88, 9.33, 1.49], [2.34, 3.02, 10.44], [0.58, 3.69, 2.83], [2.63, 5.17, 1.14], [5.55, 2.69, 4.31], [10.62, 2.88, 5.36], [7.94, 5.62, 9.22], [3.29, 3.32, 6.18], [1.69, 6.85, 10.05], [2.09, 10.66, 3.21], [2.03, 6.17, 5.84], [8.45, 9.5, 5.55], [3.45, 0.47, 0.82], [6.63, 0.67, 6.43], [7.23, 7.19, 4.08], [6.92, 7.41, 7.02], [1.42, 0.72, 5.94], [7.27, 7.31, 0.22], [6.2, 1.22, 1.77], [10.96, 2.34, 0.48], [0.06, 10.75, 10.1]], "Sr": [[10.81, 6.89, 4.05], [3.96, 1.21, 8.26], [11.2, 8.89, 7.55], [4.37, 5.74, 4.14], [7.98, 2.29, 9.94], [6.71, 9.9, 9.07], [5.71, 4.8, 0.71], [10.06, 0.31, 3.8], [10.26, 5.97, 0.26], [3.81, 9.23, 6.17], [4.53, 5.7, 8.37], [7.88, 4.27, 5.86], [4.41, 8.34, 1.69], [0.36, 4.73, 8.21], [8.46, 3.99, 2.47]]}}, "density": {"method": "The volume that VASP's r²SCAN+rVV10 gave after the learned potential's quench.", "known_error": "It was 4% from the measured density (root mean square) in 45 oxide glasses and dense films.", "g_per_cm3": 3.45}, "thermal_conductivity": {"method": "Calculated by the harmonic theory of Allen and Feldman, in r²SCAN+rVV10 without spin, by our plane-wave PAW DFT code. That relaxed the cell's atoms again at its volume, to 0.003 eV/Å, and found its force constants by perturbation theory, at 500 eV and Γ. They were interpolated to 4×4×4 wavevectors, with the long-ranged forces of the Born charges. A mode's diffusivity sums its couplings to the others by the heat flux, and we gave that sum's delta function a Gaussian's standard deviation of 1.3 meV, which is four spacings of the lower half of the modes. The modes have Bose–Einstein statistics, and the structure is frozen at every temperature. Anharmonicity, the long free paths of sound waves, any electrons' heat and a film's interfaces are left out.", "known_error": "It usually reads low, and it failed its check on films. For about 55 bulk oxide glasses at room temperature, it gave a median 0.8 of the measured value, and 0.65 to 1.1 for eight in ten. About a quarter of those were measured as diffusivities, which we multiplied by our own heat capacities. For 19 oxide and nitride films the median was 0.8 too, but that range was 0.5 to 1.6, and it predicted the changes between one laboratory's films no better than assuming none. In–Zn and In–Ga–Zn oxides read 0.45 to 0.75, and no oxide of Hf or Zr could be checked. Other temperatures are nearly unchecked, and the cold values can be much lower still, as Si₃N₄'s was at 100 K.", "at_300_k_w_per_m_k": 0.617, "along_x_y_and_z_at_300_k_w_per_m_k": [0.573, 0.693, 0.586], "by_temperature_w_per_m_k": {"100 K": 0.37, "150 K": 0.469, "200 K": 0.535, "250 K": 0.582, "300 K": 0.617, "400 K": 0.667, "500 K": 0.698, "600 K": 0.719}}, "dielectric_response": {"method": "Perturbation theory in r²SCAN+rVV10 by our DFT code, on a shifted 2×2×2 mesh, with the ions' part from the harmonic modes at Γ. One soft mode can dominate that part in a cell.", "known_error": "These weren't themselves checked against measurements. In 356 oxide cells both constants were a median 2% above those of a method in VASP, whose static constant erred by about 25% against measured oxides. That one was 1.6 to 1.8 times too high for five of nine films with much La or Zr, and only 0.4 to 0.6 of the four highest measured constants, those of Nb₂O₅, SrTa₂O₆, LaLuO₃ and a bismuth borate.", "electronic_dielectric_constant": 2.63, "static_dielectric_constant": 9.81, "mean_born_charges_e": {"O": -1.77, "Si": 3.1, "Sr": 2.43}}, "run_times": ["r²SCAN+rVV10 relaxation, perturbation theory with a field and Allen–Feldman sums in our DFT code (99 atoms): 426 s on 16 vCPUs (AMD EPYC)."]}